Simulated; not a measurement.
{"formula": "RbBr", "space_group": "Fm-3m", "property": "the elastic constants, and the bulk, shear and Young's moduli", "method": {"name": "small strains, starting from the crystal as relaxed in vdW-DF2", "program": "VASP 6.6.1", "run_in": "vdW-DF2", "as_run": ["VASP strained the relaxed crystal, in vdW-DF2."], "in_general": "The cell is strained slightly along each independent direction, its atoms are relaxed, and the elastic constants are read from the stresses, in the ground state's own method and magnetic order. The moduli are Hill's means for a dense polycrystal at 0 K. They say how a perfect crystal gives at first, and nothing of when it yields or breaks. Our DFT code, VASP or ABINIT gives the forces and stresses, and our own scripts fit the constants to them. Outside our DFT code they also relax the atoms, and they correct VASP's stress for its cutoff."}, "notes": ["VASP strained the relaxed crystal, in vdW-DF2."], "caution": "Some of these results are doubtful; see the notes after them.", "structure": {"cell": {"a": 7.005}, "sites": [["Rb", "4a", 0, 0, 0], ["Br", "4b", 0.5, 0.5, 0.5]], "relaxed_in": "vdW-DF2", "starting_structure": "a measured one from the Crystallography Open Database"}, "values": {"bulk_modulus_in_GPa": 14, "shear_modulus_in_GPa": 7, "Young's_modulus_in_GPa": 18}, "notes_on_the_results": {"notes": ["Elastic constants in GPa (atoms relaxed under strains of about 1%): C₁₁ = 36.1, C₁₂ = 3.5, C₄₄ = 3.8.", "A polycrystal, by Hill's mean: bulk modulus 14.4 GPa, shear modulus 7.1 GPa, Young's modulus 18.3 GPa, Poisson's ratio 0.29. The crystal is so anisotropic that the mean is only a rough guide, since Reuss's and Voigt's bounds put the shear modulus between 5.5 and 8.8 GPa."]}, "run_times": {"this_calculation": ["The learned potential PET-OMat, finite-difference Hessian to precondition DFT's relaxation, 2 runs (2 atoms): 1 s each on 4 vCPUs (AMD EPYC).", "VASP, vdW-DF2 relaxation in a fixed cell for the elastic constants, 2 runs (2 atoms, 6×6×6 k-mesh, 1 step): 21 to 28 s each on 16 vCPUs (AMD EPYC).", "Together these used 13 vCPU-minutes."]}}